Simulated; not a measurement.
{"formula": "Ag2SnTe2S", "space_group": "Cmc2_1", "property": "Seebeck coefficient against doping and temperature", "of": {"carriers": "holes"}, "method": {"name": "Boltzmann equation at a constant relaxation time, on r²SCAN's bands with spin–orbit coupling and without rVV10", "program": "The DFT code and BoltzTraP2 26.3.1", "known_error": "In our tests on six undoped semimetals at 300 K, it had the wrong sign in four, and missed the measured coefficients by 9 to 177 μV/K. In later tests with the DFT code on ScAs and WSi₂, whose bands overlap by over 1 eV, it had the right signs, and missed their small coefficients by up to 7 μV/K. In our tests on 18 doped crystals with gaps under 1 eV in r²SCAN, it missed 76 measured coefficients by 24 μV/K in the median, and nine in ten by under 100."}, "notes": ["BoltzTraP2 interpolated the bands from 186 k-points that symmetry leaves distinct, and misses further points near the edges by about 2 meV.", "The undoped values hang on the gap, and the coefficient above all on the assumption that electrons and holes have the same relaxation time.", "Each mass is that of one parabolic band with as many holes and the same conductivity or Seebeck coefficient. Those are of the holes alone, and count the undoped crystal's own among them.", "The values without an axis are for grains of all orientations side by side.", "While one sign of carrier conducts, the coefficient depends on how the relaxation time changes with energy, and not on its length. The second set of values has scattering in proportion to the density of states, which in doped crystals missed measurements by more, nearly always falling short, and sometimes had the wrong sign.", "The highest power factor is sought among the dopings of 10¹⁷ to 10²¹ per cm³ that give the coefficient the carriers' own sign, and leave the Fermi level within 0.5 eV of the gap.", "Doping only moves the Fermi level in the static crystal's bands, which is crude at 10²¹ per cm³. Phonon drag and polarons are left out, and whether the crystal can be so doped or so heated isn't calculated.", "The remaining notes are on the crystal's structure and ground state.", "r²SCAN+rVV10 puts Cu's and Ag's filled d levels too high, so such a compound's gap is typically 0.6 to 1.1 eV too narrow, and can close."], "caution": "Some of these results are doubtful; see the notes after them.", "structure": {"cell": {"a": 13.343, "b": 7.507, "c": 7.085}, "sites": [["Ag", "8b", 0.1448, 0.1743, 0], ["Sn", "4a", 0, 0.3425, 0.4975], ["Te", "8b", 0.1694, 0.1762, 0.6142], ["S", "4a", 0, 0.3503, 0.1368]], "relaxed_in": "r²SCAN+rVV10", "starting_structure": "a calculated one from the Alexandria database"}, "values": {"net_doping_per_cm3": [1e+18, 1e+19, 1e+20, 1e+21], "seebeck_coefficient_microvolt_per_K": {"300 K": [1, 373, 201, 42], "600 K": [-105, 29, 248, 83], "900 K": [-84, -50, 197, 116]}, "seebeck_coefficient_with_scattering_by_density_of_states_microvolt_per_K": {"300 K": [-292, -223, 157, 23], "600 K": [-113, -161, -147, 44], "900 K": [-83, -96, -162, 25]}, "seebeck_coefficient_by_axis_microvolt_per_K": {"a": {"300 K": [94, 357, 178, 31], "600 K": [-101, 47, 230, 67], "900 K": [-89, -55, 184, 105]}, "b": {"300 K": [-5, 397, 223, 42], "600 K": [-99, 46, 261, 76], "900 K": [-79, -42, 205, 102]}, "c": {"300 K": [-33, 368, 198, 46], "600 K": [-110, 10, 247, 95], "900 K": [-84, -53, 197, 131]}}, "conductivity_over_relaxation_time_1e18_per_ohm_m_s": {"300 K": [0.066, 0.22, 2.2, 20], "600 K": [0.85, 0.65, 2.2, 19], "900 K": [2.0, 1.9, 2.4, 17]}, "conductivity_over_relaxation_time_by_axis_1e18_per_ohm_m_s": {"a": {"300 K": [0.04, 0.17, 1.6, 11], "600 K": [0.49, 0.39, 1.4, 10], "900 K": [1.2, 1.1, 1.4, 9.0]}, "b": {"300 K": [0.056, 0.18, 1.9, 23], "600 K": [0.78, 0.61, 2.2, 21], "900 K": [1.9, 1.8, 2.5, 18]}, "c": {"300 K": [0.1, 0.3, 3.0, 27], "600 K": [1.3, 0.95, 3.0, 26], "900 K": [2.9, 2.7, 3.4, 25]}}, "undoped_seebeck_coefficient_microvolt_per_K": {"300 K": -196, "600 K": -113, "900 K": -87}, "undoped_seebeck_coefficient_with_scattering_by_density_of_states_microvolt_per_K": {"300 K": -214, "600 K": -106, "900 K": -81}, "undoped_seebeck_coefficient_by_axis_microvolt_per_K": {"a": {"300 K": -170, "600 K": -111, "900 K": -92}, "b": {"300 K": -202, "600 K": -108, "900 K": -83}, "c": {"300 K": -201, "600 K": -117, "900 K": -87}}, "undoped_conductivity_over_relaxation_time_1e18_per_ohm_m_s": {"300 K": 0.12, "600 K": 0.91, "900 K": 2.0}, "undoped_conductivity_over_relaxation_time_by_axis_1e18_per_ohm_m_s": {"a": {"300 K": 0.06, "600 K": 0.52, "900 K": 1.2}, "b": {"300 K": 0.1, "600 K": 0.83, "900 K": 1.9}, "c": {"300 K": 0.19, "600 K": 1.4, "900 K": 3.0}}, "undoped_carriers_of_each_sign_per_cm3": {"300 K": 3.9e+17, "600 K": 4.4e+18, "900 K": 1.9e+19}, "fermi_level_below_the_valence_band_top_eV": {"300 K": [-0.11, -0.05, 0.02, 0.19], "600 K": [-0.19, -0.14, -0.02, 0.18], "900 K": [-0.22, -0.2, -0.09, 0.15]}, "conductivity_mass_in_electron_masses": {"300 K": [1.3, 1.3, 1.3, 1.4], "600 K": [1.3, 1.3, 1.3, 1.5], "900 K": [1.4, 1.4, 1.4, 1.6]}, "seebeck_mass_in_electron_masses": {"300 K": [2.1, 2.1, 2.1, 1.4], "600 K": [1.8, 1.8, 1.8, 1.5], "900 K": [1.6, 1.6, 1.6, 1.5]}, "highest_power_factor_over_relaxation_time_1e10_W_per_m_K2_s": {"300 K": 9.4, "600 K": 19, "900 K": 26}, "doping_at_that_power_factor_per_cm3": {"300 K": 2e+20, "600 K": 3e+20, "900 K": 6e+20}, "seebeck_coefficient_at_that_power_factor_microvolt_per_K": {"300 K": 154, "600 K": 163, "900 K": 156}, "gap_of_these_bands_eV": 0.15}, "ground_state": {"method": "r²SCAN+rVV10", "program": "dft", "energy_above_hull_meV_per_atom": 72, "magnetic_order": "none"}, "notes_on_the_results": {"notes": ["The undoped crystal's own electrons and holes change the coefficient by 10 μV/K or more up to 10¹⁹ per cm³ at 300 K, up to 10²⁰ at 600 K and up to 10²⁰ at 900 K, and the second set's often at heavier doping and lower temperature too. Those values, of which some even have their sign reversed, hang on the gap, and on giving electrons and holes the same relaxation time. r²SCAN usually makes a gap too narrow. HSE06 gives these bands a gap of 0.52 eV.", "The bands have a gap of 0.15 eV, against a gap of 0.19 eV without spin–orbit coupling. A narrow gap or an overlap can change much with the method, and these results with it.", "Within 0.3 eV of their top, the valence bands have maxima at the zone-boundary point k = (1, 0, 0) (one valley) and at a point near k = (0.07, 0, 0) (2 valleys, in one spin–orbit branch, 0.22 eV lower). Here k is in the reciprocal axes of the conventional cell. Valleys with a barrier of under 15 meV between them count as one. Where the coupling parts the spins, a valley that is named for a point may lie beside it."]}, "run_times": {"this_property": ["r²SCAN single point, 2 runs (12 atoms): 15 s (36 k-points) and 29 s (120 k-points) on 4 vCPUs (AMD EPYC).", "r²SCAN single point with band energies (12 atoms, 72 k-points, bands at 85 k-points): 23 s on 16 vCPUs (AMD EPYC).", "r²SCAN single point with band energies, 2 runs (12 atoms, 72 k-points): 23 s (bands at 4 k-points) and 27 s (bands at 12 k-points) on 4 vCPUs (AMD EPYC).", "r²SCAN+SOC single point with band energies, 4 runs (12 atoms, 72 k-points): from 32 s (bands at 24 k-points) to 1.7 min (bands at 115 k-points) on 16 vCPUs (AMD EPYC), summing to 3.5 min.", "BoltzTraP2, band interpolation and Boltzmann transport (12 atoms, 14 bands, 186 irreducible k-points): 10 s on 4 vCPUs (AMD EPYC).", "BoltzTraP2, band interpolation and search for valleys (12 atoms, 14 bands, 186 irreducible k-points): 6 s on 4 vCPUs (AMD EPYC).", "Together these used 70 vCPU-minutes."]}}